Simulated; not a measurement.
{"formula": "Pb2YSbO6", "space_group": "C2/c", "property": "infrared spectrum", "method": {"name": "r²SCAN, from the harmonic vibrations at Γ and the Born charges", "program": "dft", "known_error": "In our tests of r²SCAN on 200 measured infrared and Raman lines of 41 crystals, half of the frequencies were within 1.6% and nine in ten within 7%, soft ones worst, but no intensity was compared with a measurement."}, "notes": ["By symmetry, the optical modes are 13Ag + 14Bg, seen in Raman spectra alone; and 15Au + 15Bu, seen in infrared spectra alone.", "Only a few kinds of bond are examined in naming a mode's motion, so it may also stretch others.", "The lines are at their harmonic, transverse frequencies. Stability away from Γ wasn't calculated. Intensities are areas, averaged over directions and for a mole of the formula as it's written. A relative one has the largest as 100, and is null where symmetry forbids the line. Brackets give the direction of the field that is absorbed. Only the main shares of the kinetic energy are given.", "The values leave out spin–orbit coupling.", "The remaining notes are on the crystal's structure and ground state.", "The gap in r²SCAN is typically 20 to 30% too narrow, by our tests.", "With spin–orbit coupling a gap in r²SCAN is usually too narrow, so it needn't be nearer the real one than the gap without."], "caution": "Some of these results are doubtful; see the notes after them.", "values": {"infrared_active_lines": 30, "strongest_line_cm-1": 211, "its_intensity_km_per_mol": 831, "total_intensity_km_per_mol": 9433, "highest_polar_longitudinal_frequency_cm-1": 718, "lines": [{"frequency_cm-1": 49, "symmetry": "Bg", "relative_intensity": null, "raman_active": true, "kinetic_energy": "Pb 83%"}, {"frequency_cm-1": 52, "symmetry": "Au (∥ b)", "relative_intensity": 9, "raman_active": false, "kinetic_energy": "Pb 91%"}, {"frequency_cm-1": 53, "symmetry": "Ag", "relative_intensity": null, "raman_active": true, "kinetic_energy": "Pb 90%"}, {"frequency_cm-1": 58, "symmetry": "Bu (⊥ b)", "relative_intensity": 26, "raman_active": false, "kinetic_energy": "Pb 77%"}, {"frequency_cm-1": 67, "symmetry": "Bg", "relative_intensity": null, "raman_active": true, "kinetic_energy": "Pb 85%"}, {"frequency_cm-1": 68, "symmetry": "Au (∥ b)", "relative_intensity": 0, "raman_active": false, "kinetic_energy": "Pb 93%"}, {"frequency_cm-1": 69, "symmetry": "Ag", "relative_intensity": null, "raman_active": true, "kinetic_energy": "Pb 96%"}, {"frequency_cm-1": 75, "symmetry": "Bu (⊥ b)", "relative_intensity": 42, "raman_active": false, "kinetic_energy": "Pb 36%, O 33%, Sb 25%"}, {"frequency_cm-1": 77, "symmetry": "Bg", "relative_intensity": null, "raman_active": true, "kinetic_energy": "Pb 96%"}, {"frequency_cm-1": 78, "symmetry": "Ag", "relative_intensity": null, "raman_active": true, "kinetic_energy": "Pb 99%"}, {"frequency_cm-1": 84, "symmetry": "Au (∥ b)", "relative_intensity": 23, "raman_active": false, "kinetic_energy": "O 33%, Sb 32%, Pb 29%"}, {"frequency_cm-1": 96, "symmetry": "Bu (⊥ b)", "relative_intensity": 41, "raman_active": false, "kinetic_energy": "Pb 54%, O 20%, Sb 19%"}, {"frequency_cm-1": 112, "symmetry": "Bg", "relative_intensity": null, "raman_active": true, "kinetic_energy": "O 83%"}, {"frequency_cm-1": 143, "symmetry": "Au (∥ b)", "relative_intensity": 10, "raman_active": false, "kinetic_energy": "O 38%, Sb 36%, Pb 18%"}, {"frequency_cm-1": 146, "symmetry": "Ag", "relative_intensity": null, "raman_active": true, "kinetic_energy": "O 90%"}, {"frequency_cm-1": 153, "symmetry": "Bu (⊥ b)", "relative_intensity": 8, "raman_active": false, "kinetic_energy": "O 42%, Sb 37%"}, {"frequency_cm-1": 178, "symmetry": "Bg", "relative_intensity": null, "raman_active": true, "kinetic_energy": "O 99%"}, {"frequency_cm-1": 185, "symmetry": "Ag", "relative_intensity": null, "raman_active": true, "kinetic_energy": "O 68%, Y 28%"}, {"frequency_cm-1": 189, "symmetry": "Bg", "relative_intensity": null, "raman_active": true, "kinetic_energy": "O 74%, Y 20%"}, {"frequency_cm-1": 192, "symmetry": "Au (∥ b)", "relative_intensity": 13, "raman_active": false, "kinetic_energy": "Sb 48%, O 27%, Y 20%"}, {"frequency_cm-1": 201, "symmetry": "Ag", "relative_intensity": null, "raman_active": true, "kinetic_energy": "Y 57%, O 40%"}, {"frequency_cm-1": 201, "symmetry": "Bg", "relative_intensity": null, "raman_active": true, "kinetic_energy": "Y 87%"}, {"frequency_cm-1": 204, "symmetry": "Bu (⊥ b)", "relative_intensity": 98, "raman_active": false, "kinetic_energy": "Y 62%, O 35%"}, {"frequency_cm-1": 209, "symmetry": "Bg", "relative_intensity": null, "raman_active": true, "kinetic_energy": "Y 70%, O 25%"}, {"frequency_cm-1": 211, "symmetry": "Au (∥ b)", "relative_intensity": 100, "raman_active": false, "kinetic_energy": "Y 42%, O 31%, Sb 24%"}, {"frequency_cm-1": 218, "symmetry": "Bu (⊥ b)", "relative_intensity": 85, "raman_active": false, "kinetic_energy": "O 53%, Y 44%"}, {"frequency_cm-1": 228, "symmetry": "Bu (⊥ b)", "relative_intensity": 45, "raman_active": false, "kinetic_energy": "O 65%, Y 22%"}, {"frequency_cm-1": 232, "symmetry": "Ag", "relative_intensity": null, "raman_active": true, "kinetic_energy": "O 95%"}, {"frequency_cm-1": 243, "symmetry": "Au (∥ b)", "relative_intensity": 0, "raman_active": false, "kinetic_energy": "O 90%"}, {"frequency_cm-1": 249, "symmetry": "Bu (⊥ b)", "relative_intensity": 2, "raman_active": false, "kinetic_energy": "O 93%"}, {"frequency_cm-1": 256, "symmetry": "Au (∥ b)", "relative_intensity": 1, "raman_active": false, "kinetic_energy": "O 92%"}, {"frequency_cm-1": 293, "symmetry": "Au (∥ b)", "relative_intensity": 10, "raman_active": false, "kinetic_energy": "O 85%"}, {"frequency_cm-1": 299, "symmetry": "Bu (⊥ b)", "relative_intensity": 59, "raman_active": false, "kinetic_energy": "O 48%, Sb 47%"}, {"frequency_cm-1": 303, "symmetry": "Au (∥ b)", "relative_intensity": 15, "raman_active": false, "kinetic_energy": "O 60%, Sb 38%"}, {"frequency_cm-1": 309, "symmetry": "Bu (⊥ b)", "relative_intensity": 99, "raman_active": false, "kinetic_energy": "Sb 49%, O 42%"}, {"frequency_cm-1": 313, "symmetry": "Bg", "relative_intensity": null, "raman_active": true, "kinetic_energy": "O 99%"}, {"frequency_cm-1": 317, "symmetry": "Ag", "relative_intensity": null, "raman_active": true, "kinetic_energy": "O 99%"}, {"frequency_cm-1": 319, "symmetry": "Au (∥ b)", "relative_intensity": 84, "raman_active": false, "kinetic_energy": "O 52%, Sb 45%"}, {"frequency_cm-1": 328, "symmetry": "Bu (⊥ b)", "relative_intensity": 49, "raman_active": false, "kinetic_energy": "O 58%, Sb 39%"}, {"frequency_cm-1": 342, "symmetry": "Ag", "relative_intensity": null, "raman_active": true, "kinetic_energy": "O 99%"}, {"frequency_cm-1": 344, "symmetry": "Bg", "relative_intensity": null, "raman_active": true, "kinetic_energy": "O 99%"}, {"frequency_cm-1": 345, "symmetry": "Bu (⊥ b)", "relative_intensity": 4, "raman_active": false, "kinetic_energy": "O 93%"}, {"frequency_cm-1": 359, "symmetry": "Ag", "relative_intensity": null, "raman_active": true, "kinetic_energy": "O 100%"}, {"frequency_cm-1": 424, "symmetry": "Au (∥ b)", "relative_intensity": 13, "raman_active": false, "kinetic_energy": "O 89%"}, {"frequency_cm-1": 436, "symmetry": "Bg", "relative_intensity": null, "raman_active": true, "kinetic_energy": "O 96%"}, {"frequency_cm-1": 527, "symmetry": "Ag", "relative_intensity": null, "raman_active": true, "kinetic_energy": "O 100%", "motion": "stretches Sb–O"}, {"frequency_cm-1": 534, "symmetry": "Bg", "relative_intensity": null, "raman_active": true, "kinetic_energy": "O 99%", "motion": "stretches Sb–O"}, {"frequency_cm-1": 548, "symmetry": "Ag", "relative_intensity": null, "raman_active": true, "kinetic_energy": "O 99%", "motion": "stretches Sb–O"}, {"frequency_cm-1": 550, "symmetry": "Bg", "relative_intensity": null, "raman_active": true, "kinetic_energy": "O 100%", "motion": "stretches Sb–O"}, {"frequency_cm-1": 572, "symmetry": "Bu (⊥ b)", "relative_intensity": 79, "raman_active": false, "kinetic_energy": "O 93%", "motion": "stretches Sb–O"}, {"frequency_cm-1": 592, "symmetry": "Au (∥ b)", "relative_intensity": 39, "raman_active": false, "kinetic_energy": "O 94%", "motion": "stretches Sb–O"}, {"frequency_cm-1": 597, "symmetry": "Bu (⊥ b)", "relative_intensity": 94, "raman_active": false, "kinetic_energy": "O 94%", "motion": "stretches Sb–O"}, {"frequency_cm-1": 601, "symmetry": "Au (∥ b)", "relative_intensity": 49, "raman_active": false, "kinetic_energy": "O 94%", "motion": "stretches Sb–O"}, {"frequency_cm-1": 625, "symmetry": "Bu (⊥ b)", "relative_intensity": 31, "raman_active": false, "kinetic_energy": "O 95%", "motion": "stretches Sb–O"}, {"frequency_cm-1": 710, "symmetry": "Bg", "relative_intensity": null, "raman_active": true, "kinetic_energy": "O 98%", "motion": "stretches Sb–O"}, {"frequency_cm-1": 712, "symmetry": "Au (∥ b)", "relative_intensity": 5, "raman_active": false, "kinetic_energy": "O 93%", "motion": "stretches Sb–O"}, {"frequency_cm-1": 732, "symmetry": "Ag", "relative_intensity": null, "raman_active": true, "kinetic_energy": "O 100%", "motion": "stretches Sb–O"}]}, "structure": {"cell": {"a": 10.228, "b": 5.858, "c": 10.189, "beta": 108.61}, "sites": [["Pb", "8f", 0.1325, 0.2134, 0.6274], ["Y", "4e", 0, 0.2531, 0.25], ["Sb", "4c", 0.25, 0.25, 0], ["O", "8f", 0.1006, 0.204, 0.085], ["O", "8f", 0.149, 0.0363, 0.85], ["O", "8f", 0.157, 0.4853, 0.3844]], "relaxed_in": "r²SCAN", "starting_structure": "a measured one from the Crystallography Open Database"}, "ground_state": {"method": "r²SCAN", "program": "dft", "energy_above_hull_meV_per_atom": 12, "magnetic_order": "none"}, "notes_on_the_results": {"notes": ["The second strongest line, at 309 cm⁻¹, is 99% as strong as the strongest, so a small error could make them change places.", "The Born charges, as means over directions and each element's atoms, are 3.38 for Pb, 4.24 for Y, 4.94 for Sb and −2.66 for O. A line's dipole needn't follow from the mean Born charges, since their principal values run from −3.21 to −2.09 for O."]}, "run_times": {"this_property": ["r²SCAN DFPT Γ-point phonons, permittivity and Born charges with their ground state (20 atoms, 32 k-points, further k-points of its own for the field's response): 54 s on 16 vCPUs (AMD EPYC)."]}}